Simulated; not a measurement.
{"formula": "TiNb4Ge3", "space_group": "I4/mcm", "property": "relaxed structure and formation energy", "method": {"name": "r²SCAN", "program": "dft", "known_error": "On alloys and other crystals with few anions or none in our tests, it missed measured formation enthalpies by 0.05 eV per atom and volumes by 1.5% on average. Its competing phases and elements may have used any of our builds. Put on one zero, their energies agreed within 0.13 meV per atom in nine of ten, but about one magnetic run in fifty ended in another state."}, "notes": ["A learned potential took the relaxation's first steps, and DFT finished it. No distortion of lower symmetry was looked for, except any that an order of spins or orbitals brings, so the crystal may be unstable against one.", "The hull is built from a list of measured and predicted phases of these elements, in the same method. Most of those were relaxed by a learned potential and then loosely by DFT, which in a few left the potential's cell as it was.", "In our tests the cohesive energies of 22 transition metals missed by 0.4 eV per atom on average, and a compound carries its elements' errors in proportion.", "The states at the Fermi level are averaged over about 0.1 eV.", "A label such as Ge1 counts that element's sites, in the structure's order.", "The formation energy is relative to ω-Ti (lower in r²SCAN than its usual form), bcc Nb and diamond Ge.", "Our list of phases has no other structure of this formula, so none was compared."], "structure": {"cell": {"a": 10.189, "c": 5.056}, "sites": [["Ti", "4b", 0, 0.5, 0.25], ["Nb", "16k", 0.0785, 0.221, 0], ["Ge", "4a", 0, 0, 0.25], ["Ge", "8h", 0.1606, 0.6606, 0]], "relaxed_in": "r²SCAN", "before_relaxation": {"source": "a guess, made by putting other elements into another crystal's structure, and relaxing or resizing it with learned potentials", "space_group": "I4/mcm", "cell": {"a": 10.171, "c": 5.081}, "sites": [["Ti", "4b", 0, 0.5, 0.25], ["Nb", "16k", 0.0783, 0.2219, 0], ["Ge", "4a", 0, 0, 0.25], ["Ge", "8h", 0.161, 0.661, 0]]}}, "values": {"formation_energy_eV_per_atom": -0.581, "energy_above_hull_meV_per_atom": 31, "cohesive_energy_eV_per_atom": 5.84, "band_gap_eV": 0.0, "states_at_fermi_level_per_eV_per_atom": 0.61, "unenhanced_sommerfeld_coefficient_mJ_per_K2_per_mol_of_atoms": 1.43, "density_g_per_cm3": 8.07, "volume_Å3_per_atom": 16.4, "magnetic_order": "none", "dimensions_of_bonding": 3, "is_polar": false, "nearest_neighbours_Å": {"Ge–Ge": 2.53, "Ti–Ti": 2.53, "Ti–Ge": 2.64, "Nb–Ge": 2.7}, "neighbours": {"Ti": "2 Ti at 2.53 Å, 4 Ge at 2.64 Å and 8 Nb at 3.21 Å", "Nb": "6 Ge at 2.70 to 2.92 Å, 7 Nb at 2.89 to 3.38 Å and 2 Ti at 3.21 Å", "Ge1": "2 Ge at 2.53 Å and 8 Nb at 2.70 Å", "Ge2": "2 Ti at 2.64 Å and 8 Nb (2 at 2.72, 2 at 2.73 and 4 at 2.92 Å)"}, "lowest_mixture_of_other_formulas": [{"formula": "Ti3Nb7Ge6", "space_group": "Cm", "share_of_atoms": 0.667, "formation_energy_eV_per_atom": -0.641, "structure_is_from": "our own calculations"}, {"formula": "Nb5Ge3", "space_group": "I4/mcm", "share_of_atoms": 0.333, "formation_energy_eV_per_atom": -0.555, "structure_is_from": "Alexandria"}], "energy_above_that_mixture_meV_per_atom": 31}, "notes_on_the_results": {"notes": ["The relaxed crystal is itself among the listed phases, one built by analogy with a form of Nb₄VGe₃.", "No lower state came from starting with parallel or opposed spins."]}, "run_times": {"relaxation_and_ground_state": ["The learned potential PET-MAD, first guess at the structure, which DFT may not use (16 atoms): 12 s on 4 vCPUs (Intel Xeon).", "r²SCAN single point, 8 runs (16 atoms): from 13 s (160 k-points, light settings) to 42 s (160 k-points, spin-polarised, light settings) on 4 vCPUs (Intel Xeon), summing to 3.4 min.", "r²SCAN single point, 4 runs (32 atoms, spin-polarised, light settings): from 18 s (80 k-points) to 76 s (96 k-points) on 16 vCPUs (Intel Xeon), summing to 3.0 min.", "r²SCAN relaxation (16 atoms, 160 k-points, 5 steps): 16 s on 16 vCPUs (Intel Xeon).", "r²SCAN single point with band energies (16 atoms, 160 k-points, bands at 129 k-points): 18 s on 16 vCPUs (AMD EPYC).", "Together these used 71 vCPU-minutes."]}}